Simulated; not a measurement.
{"step": "SiI3CH3* → CH3* + SiI3*", "face": "tetragonal WSi₂(112)", "about": "Part of a network of reactions for the thermal atomic layer deposition of WSi2 on itself. The slab was cut from the crystal at rev-vdW-DF2's lattice (a = 3.226, c = 7.858 Å), and is 8.4 Å thick, with its lowest 57% of atoms held and Si outermost. In rev-vdW-DF2 it had the lowest surface energy of 19 endings of 9 low-index faces that aren't polar, each in its smallest cell, at chemical potentials midway between those of the film's equilibria with its two neighbouring solids. In rev-vdW-DF2's tests of this slab with Cl, CO and an adatom, a finer k-mesh than the energies' moved an energy of adsorption by up to 0.005 eV (0.3%), a wider cell (where the site was the same) by 0.04 eV (2.4%), and more held layers by 0.09 eV (5.5%), where the percentages are of those energies' mean size. Its outer atoms shift off their symmetric places, in patterns that lie within 0.02 eV a cell of one another. The film is taken to be this form of the crystal, though it may grow in another, or be amorphous.", "method": "Plane-wave PAW DFT in our DFT code. rev-vdW-DF2 made the structures and vibrations, from starts that learned potentials proposed, and r²SCAN+rVV10, optB88-vdW and RPBE are single points on those structures. optB88-vdW is close kin to rev-vdW-DF2, so their agreement shows little, and RPBE has no dispersion, so it binds large fragments too weakly. A star marks what is adsorbed. Each fragment is alone in its cell on a clean face, where a film that grows is crowded and rough. Energies are electronic, with no zero-point energy unless they say so. The slab is W24Si60, with its lowest 48 atoms held, in a cell of 1.24 nm² by 27.5 Å, with a dipole correction. Its k-mesh is 2×2 shifted for structures and 3×3 for energies, which are extrapolated from a Gaussian smearing of 0.2 eV. Each energy had a search for lower electronic states. rev-vdW-DF2's also tested for a magnet, and the other methods have spin only where it found one. Wavenumbers are with the slab held still, so by the reduced mass the stretch of a bond to one of its atoms is too low, by up to about half where that atom is much the lighter. Reactants and products are each at their lowest found, and apart, from runs that aren't among those timed here. For a metal complex that any cycle doses, a whole silane, H2, O2, O3 and N2O, that is only among the forms in which it lands from the gas. Free molecules and solids were relaxed in rev-vdW-DF2 too, in cells and meshes of their own, and each method has one cutoff for them and the slab. Atoms count as bonded within 1.22 times the sum of their covalent radii plus 0.1 Å, and hollows of different stacking aren't told apart.", "search": "The learned potential PET-MAD began 36 scans and 80 guesses with the bonds half made, and refined the lowest. Another learned potential climbed from 32 copies of the lowest tops. DFT tried 4 of the lowest paths, and a lower one may exist. Moves between sites and conformers are taken to be faster than the step. One calculator jumped between all these structures, which is the likely cause of any warning on its trajectory's energy.", "known_errors": ["Against 15 barriers of small molecules on Ru, Rh, Ir and NiAl, derived from measurements (three are those of functionals that match molecular beams, one of them RPBE), the mean absolute error was 0.41 eV (46% of the mean size) in rev-vdW-DF2, 0.50 (55%) in r²SCAN+rVV10, 0.35 (39%) in optB88-vdW and 0.16 (18%) in RPBE. On average rev-vdW-DF2 put the 7 from the gas 0.56 eV (77%) too low, the 5 splittings on the surface 0.29 eV (31%) too low and the 3 recombinations 0.28 eV (22%) too high. In rev-vdW-DF2, 29 differences between them of over 0.2 eV (0.87 on average) were 58% off, and 86% had the right sign. So rev-vdW-DF2 missed our pass mark (0.2 eV and 25%, with differences under 50% off and 85% right in sign). RPBE met it. Trends between faces are barely tested. No measured case had a halogen, a precursor or a large ligand, or was on Mo or a silicide.", "A random 162 steps were searched again on PET-MAD alone, about three times as hard and from another seed. In rev-vdW-DF2 its top was over 0.1 eV lower (about 14% of a typical barrier) in 24, and that much higher in 11. Only 10 of the lower ones were converged saddles that lead to the products, and those were at most 0.5 eV lower.", "As a test of the program alone, VASP made r²SCAN+rVV10 single points on the same structures for 1099 steps of smaller fragments without spin. Its barriers differed from our DFT code's by a mean 0.004 eV (0.6% of their mean size), and by at most 0.03."], "outcome": "On the lowest proposed path DFT couldn't converge this step's saddle, so the barrier is only an estimate, which may be too high or too low. The top is no stationary point: DFT relaxed it with its reacting coordinates held where PET-MAD's path was highest, and with springs on any other bond within the adsorbate that was about to part. Its distances from the slab were held too, as a first relaxation slid away from that point or was otherwise unsound. ", "reaction_energy_eV": {"rev-vdW-DF2": -1.32, "r²SCAN+rVV10": -1.45, "optB88-vdW": -1.32, "RPBE": -1.32, "range": "0.13 eV, 10% of their mean size (0.13 eV without RPBE)", "signs": "agree"}, "in_rev-vdW-DF2": {"apart": {"SiI3CH3*": "no bond to the slab", "CH3*": "C to 1 Si", "SiI3*": "Si to 1 Si"}, "at_the_top": {"bonds_to_the_slab_Å": {"Si5–Si(s)": [2.37], "I8–Si(s)": [2.61]}, "own_bonds_Å": {"C1–H2": 1.09, "C1–H3": 1.09, "C1–H4": 1.09, "Si5–I6": 2.48, "Si5–I7": 2.49, "Si5–I8": 3.01}, "bader_charge_e": -0.58, "bader_charges_e": {"C1": -0.25, "H2": 0.01, "H3": 0.04, "H4": 0.01, "Si5": 0.79, "I6": -0.41, "I7": -0.41, "I8": -0.36}, "work_function_eV": {"clean": 4.63, "with_it": 4.87}, "largest_move_of_a_slab_atom_Å": 0.17, "wavenumbers_cm-1": "277i 25i 11 24 38 46 47 64 67 105 121 143 159 236 362 378 445 530 714 1339 1369 2982 3145 3150"}}, "notes": ["SiI3CH3* is taken as it lands from the gas, with no full bond from its Si to the slab. A form with one may be much lower, and may be the one in which it lands on another face.", "In RPBE the reactant lies above the free molecule at this structure, so that method's rates here mean little."], "run_times": ["a search for a fragment's poses with the learned potential PET-MAD (92 atoms): 526 s on 16 vCPUs (AMD EPYC).", "a search for a step's saddles with the learned potential PET-MAD (92 atoms): 3,867 s on 16 vCPUs (AMD EPYC).", "rev-vdW-DF2 search for a saddle and its ends in our DFT code, with the learned potential PET-MAD choosing the steps (92 atoms): 5,167 s on 16 vCPUs (Intel Xeon).", "rev-vdW-DF2 relaxation of a slab in our DFT code (84 atoms): 26 s on 16 vCPUs (AMD EPYC).", "rev-vdW-DF2 single point on a slab in our DFT code, with a search for lower electronic states, 3 runs (84 to 92 atoms): 15 to 301 s each on 16 vCPUs (AMD EPYC).", "r²SCAN+rVV10 single point on a slab in our DFT code, with a search for lower electronic states, 2 runs (84 to 92 atoms): 90 to 414 s each on 16 vCPUs (AMD EPYC, Intel Xeon).", "optB88-vdW single point on a slab in our DFT code, with a search for lower electronic states, 2 runs (84 to 92 atoms): 30 to 59 s each on 16 vCPUs (AMD EPYC).", "RPBE single point on a slab in our DFT code, with a search for lower electronic states, 2 runs (84 to 92 atoms): 39 to 42 s each on 16 vCPUs (AMD EPYC, Intel Xeon).", "searches for saddles and their ends with a learned potential, and not DFT (92 atoms): 24 s on one shared H100.", "rev-vdW-DF2 relaxation of a held top in our DFT code, with the learned potential PET-MAD choosing the steps (92 atoms): 80 s on 16 vCPUs (AMD EPYC).", "rev-vdW-DF2 force constants of an adsorbate by finite differences in our DFT code, 2 runs (92 atoms): 321 to 834 s each on 16 vCPUs (AMD EPYC, Intel Xeon)."]}